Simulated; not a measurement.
{"formula": "RbPbF3", "space_group": "Pm-3m", "property": "electric field gradients and quadrupole couplings", "method": {"name": "r²SCAN", "program": "dft", "known_error": "In our tests on 74 crystals, 83 quadrupole couplings of various elements lay typically 10% from the measured ones, and within 25% four times in five, though small ones can be far off."}, "notes": ["The gradients are for atoms at rest. Vzz is the tensor's principal value of largest size.", "Spin–orbit coupling is left out, which can move the gradients at and beside Pb. In our tests it moved some heavy elements' by next to nothing, and Bi's in Bi₂Se₃ by over half.", "The remaining notes are on the crystal's structure and ground state.", "A real form can lie above another if it is made at high pressure or temperature. DFT can also misrank two forms, as r²SCAN puts rutile above anatase, and hcp Co above bcc.", "Without spin–orbit coupling, the gap in r²SCAN of a halide of Tl or Pb is typically about 10% too narrow.", "With spin–orbit coupling a gap in r²SCAN is usually too narrow, so it needn't be nearer the real one than the gap without."], "caution": "The crystal's structure or ground state is in some doubt; see the notes after the results.", "structure": {"cell": {"a": 4.797}, "sites": [["Rb", "1a", 0, 0, 0], ["Pb", "1b", 0.5, 0.5, 0.5], ["F", "3c", 0, 0.5, 0.5]], "relaxed_in": "r²SCAN", "starting_structure": "a calculated one from the Materials Project"}, "values": {"sites": {"Rb": {"Vzz_1e21_V_per_m2": 0.0}, "Pb": {"Vzz_1e21_V_per_m2": 0.0}, "F": {"Vzz_1e21_V_per_m2": 3.27, "asymmetry": 0.0, "Vzz_axis": "along ⟨100⟩ (towards a neighbouring Pb)"}}}, "ground_state": {"method": "r²SCAN", "program": "dft", "energy_above_hull_meV_per_atom": 68, "magnetic_order": "none"}, "notes_on_the_results": {"notes": ["Among the atoms of F, Vzz lies along 3 different directions.", "By Löwdin's projections, F's p orbital along the axis of Vzz holds 1.82 electrons, and the two across it 1.94 each on average. These counts move charge from anions to cations, so they compare only between sites with like neighbours, and to about 0.03 electron. In our tests an imbalance of under 0.2 electron followed the gradient poorly.", "The remaining notes are on the crystal's structure and ground state.", "The crystal lies 68 meV per atom above another structure of this formula, one built by analogy with a form of CsSnF₃, in space group Pnma."]}, "run_times": {"this_property": ["r²SCAN single point with electric field gradients (5 atoms, 500 k-points): 6 s on 4 vCPUs (AMD EPYC).", "r²SCAN single point (5 atoms, 500 k-points): 4 s on 4 vCPUs (AMD EPYC).", "Together these used 40 vCPU-seconds."]}}